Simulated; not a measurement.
{"formula": "Zr4In2CN", "space_group": "P-3m1", "property": "optical response and colour of a metal", "method": {"name": "r²SCAN", "program": "dft", "known_error": "In our tests on 21 metals, its reflectance near 633 nm missed the measured one by 4 percentage points in the median, but by 19 to 28 in copper, TiN and AuAl₂, and in an earlier test by 38 in VN."}, "notes": ["The spectrum is that of independent particles, without local fields or spin–orbit coupling. The free electrons' damping isn't calculated, but taken as 0.1 eV. The transitions between bands are smeared by 0.1 eV, and their lifetimes, which would smooth peaks and dips, are left out.", "A reflectance is a flat surface's at normal incidence, and the colour is that of its mirror reflection in daylight. They and ε are means over polarisations. The film is free-standing and has that mean ε, and the sunlight is AM1.5G. The sphere is far smaller than the wavelength, and a value for a range is a mean over photon energy.", "The lowest plasmon is taken as the first energy at which ε₁ rises through zero with an ε₂ under 2, or under 5 if that zero is sharp. The strongest peak of energy loss can lie far higher. Over 8 eV ε₁ often grazes zero, so the plasmon can be many eV wide, and another zero could have counted. Its energy hasn't been tested against measurement."], "values": {"unscreened_plasma_energy_of_free_electrons_eV": 3.36, "least_unscreened_plasma_energy_over_polarisations_eV": 2.28, "polarisation_of_plasmon_and_onset": "across c", "lowest_plasmon_eV": 14.49, "interband_onset_eV": null, "reflectance_percent": {"450 nm": 51, "550 nm": 55, "633 nm": 53, "650 nm": 53}, "permittivity_at_633_nm": {"ε1": 3.2, "ε2": 21}, "interband_ε2": {"0.5 eV": 27, "0.75 eV": 29, "1 eV": 33, "1.25 eV": 27, "1.5 eV": 22, "2 eV": 20, "3 eV": 11, "5 eV": 9.7}, "colour_CIELAB": {"L*": 78, "a*": -3, "b*": 3, "C*": 4}, "sunlight_absorbed_by_an_opaque_piece_percent": 46, "daylight_through_a_10_nm_film_percent": 22, "width_of_hyperbolic_range_eV": 0.0, "absorption_of_a_small_sphere_in_water_um2_per_um3": {"400 to 700 nm": 16, "700 to 1350 nm": 4.7}, "mean_interband_ε2_from_800_to_2500_nm": 28}, "structure": {"cell": {"a": 3.344, "c": 14.838}, "sites": [["Zr", "2d", "1/3", "2/3", 0.0836], ["Zr", "2d", "1/3", "2/3", 0.4188], ["In", "2d", "1/3", "2/3", 0.7476], ["C", "1a", 0, 0, 0], ["N", "1b", 0, 0, 0.5]], "relaxed_in": "r²SCAN", "starting_structure": "a calculated one from the Open Quantum Materials Database"}, "ground_state": {"method": "r²SCAN", "program": "dft", "energy_above_hull_meV_per_atom": 0, "magnetic_order": "none"}, "notes_on_the_results": {"notes": ["The free electrons' plasma energy is 3.36 eV (3.8 across c and 2.3 along c). The plasmon is given for light polarised across c, where the crystal conducts best. That polarisation's ε₁ first rises through zero at 0.62 eV, but with an ε₂ of 30 that is too damped to count as a plasmon. The lowest zero that is sharp, or has little loss, is the plasmon at 14.49 eV.", "Up to 8 eV, the mean ε₂ of the transitions between bands has a local peak of 34 at 0.9 eV. For light polarised across c, the ε₂ of the transitions between bands is already over 1 at 0.3 eV, the lowest energy that is looked at, so no onset is given. A clear window, in which it stays under 1 just above the plasmon, is looked for only where the plasmon lies under 5 eV.", "At 633 nm, by axis, ε is −0.19 + 21i across c and 10 + 21i along c. Depending on the polarisation, it reflects 55% across c and 50% along c, a contrast of 5 points.", "The absorption of a small sphere of it in water has no strong, clear peak between 0.5 and 5 eV, but rises to 48 μm² per μm³ by 5 eV. The sphere's plasmon needs ε₁ near −3.5 and a small ε₂.", "From 4.59 eV to 5.23 eV, ε₁ is negative for one polarisation and positive for another, and that is the widest of several such stretches. But to count as hyperbolic it has to be larger in size than ε₂ in both, and no such range is 0.05 eV wide. Within that stretch it comes nearest at 5.18 eV, where ε is −0.55 + 9.0i across c and 0.93 + 12i along c."]}, "run_times": {"this_property": ["r²SCAN single point with independent-particle optics (8 atoms, 441 k-points, 106 bands, k·p interpolation between the k-points): 55 s on 4 vCPUs (AMD EPYC)."]}}